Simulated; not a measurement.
{"material": "YAl₀.₂₅In₀.₇₅O₃/PbTiO₃ on PbTiO₃(001)", "family": "junctions of perovskite oxides", "design": {"substrate": "PbTiO3", "face": "001", "first": "YAl0.25In0.75O3", "second": "PbTiO3"}, "junction": "YAl₀.₂₅In₀.₇₅O₃/PbTiO₃ on PbTiO₃(001)", "structure": "perovskite", "substrate": "PbTiO₃", "face": "(001)", "method": {"program": "dft", "version": "0.2.0 for most permittivities and relaxations of superlattices", "settings": "PAW at 520 eV. Each layer is relaxed in r²SCAN as a strained bulk crystal. Its band edges are those of a dielectric-dependent hybrid, which is PBE0 with its share of exact exchange set once to the inverse of the layer's electronic permittivity in r²SCAN. r²SCAN adds the shifts from a finer k-mesh and from spin–orbit coupling. The potentials at the atoms of an r²SCAN superlattice line up the two layers, whose middles are held while the interfaces relax, and the barriers are the mean of its two interfaces'."}, "check_against_measurements": {"summary": "The barrier for holes was compared with five measured junctions (Schafranek et al., 2011; Treske et al., 2015; Baniecki et al., 2017; Kim et al., 2019; Hoffmann et al., 2026), which are too few for a verdict. Two of the five are photoemission values that their authors think 0.3 and 0.4 eV too small, and two more junctions were left out since laboratories disagree. Its mean error was 0.58 eV in a value, more than the measured values' mean size of 0.34 eV, and 0.43 eV in a change between two junctions, which beats predicting no change (0.73 eV) only through one of the five. Two barriers calculated as 1.1 eV were measured as 0.16 and 0.30 eV, and one calculated as −0.54 eV as 0.15 eV. HSE06, which hadn't been chosen beforehand, did better on the same five, with 0.37 eV in a value and 0.16 eV in a change. The barrier for electrons did worse than predicting no change, with a mean error of 1.2 eV on six junctions, whose values were derived from valence offsets and gaps, or from tunnelling fits that their authors call underestimates (Kim et al., 2017 and 2019; Cho et al., 2021). Alloys and the gaps are unchecked.", "properties": {"barrier for holes": {"bar": "missed, with too few cases, an error in a change of 0.43 eV, against a bar of 0.35 and 0.73 for predicting no change, and an error in a value of 0.58 eV, against a bar of 0.17", "least_change_taken_as_resolved": "0.75 eV"}}, "failed": {"barrier for electrons": "an error in a change of 0.83 eV, against a bar of 0.13 and 0.27 for predicting no change"}}, "warnings": "An alloy is one small ordered cell, the interfaces are undoped, and the atoms don't vibrate. Whether a layer could be grown, or would relax its strain, separate or take another structure, is untested. Each bulk layer keeps a centre of inversion, so a ferroelectric is calculated unpolarised. The superlattice's free planes can polarise. In five junctions with a titanate, barring their moves in the plane changed the r²SCAN line-up by up to 0.05 eV. Relaxed in the DFT code's r²SCAN, eleven alloys' lattice constants lay from 0.1% below to 0.8% above the interpolated ones, so an alloy's strains can be out by that much. Two B cations in equal amounts are in rock-salt order, whose gap may be far from a random alloy's. The layers share an AO plane at one interface and a BO₂ plane at the other, and the barriers are the mean of the two. Those planes leave no charge even where the cations' valences differ, so any electron gas is left out.", "definitions": "The barrier for electrons is the second layer's conduction edge less the first's, and that for holes is the first's valence edge less the second's. Of the four methods, the last is the result, and the only one that the check against measurements speaks of. The substrate only sets the lattice in the plane. Strain is positive under tension, against a lattice that in an alloy is interpolated linearly between calculated ones.", "barriers_from_the_first_layer_into_the_second_eV": {"r²SCAN": {"electrons": -1.846, "holes": -0.07}, "HSE06": {"electrons": -1.598, "holes": -0.38}, "dielectric-dependent hybrid": {"electrons": -1.958, "holes": -0.866}, "that hybrid with spin–orbit coupling": {"electrons": -1.998, "holes": -0.858}}, "calculated_alignment": "straddling (type I)", "layers": [{"material": "YAl₀.₂₅In₀.₇₅O₃", "is_an_ordered_model_of_an_alloy": true, "strains_along_the_cell_vectors_in_the_plane_percent": [-0.05, -0.05], "principal_strains_in_the_plane_percent": [-0.05, -0.05], "strain_along_the_growth_percent": 1.28, "mean_bonds_A": {"In–O": 2.158, "Al–O": 1.962}, "mean_B_O_B_angles_degrees": {"in the plane": 140.6, "across the plane": 136.7}, "electronic_permittivity_r2scan": 4.12, "share_of_exact_exchange": 0.243, "orbitals_of_the_edges_r2scan": {"valence": {"O 2p": 0.927, "In 4d": 0.059, "Y 4d": 0.012}, "conduction": {"O 2s": 0.274, "O 2p": 0.136, "In 5s": 0.304, "Al 3s": 0.028, "Y 4s": 0.011, "Y 5s": 0.24, "Y 4d": 0.007}}, "gap_eV": {"r²SCAN": 3.785, "HSE06": 4.66, "dielectric-dependent hybrid": 5.324, "that hybrid with spin–orbit coupling": 5.323}, "structure_before_relaxing_A": {"symbols": ["O", "O", "O", "O", "O", "O", "O", "O", "O", "O", "O", "O", "In", "In", "In", "Al", "Y", "Y", "Y", "Y"], "cell": [[5.564, 0.0, 0.0], [0.0, 5.564, 0.0], [0.0, 0.0, 7.875547]], "positions": [[1.2519, 1.5301, -0.196887], [4.0339, 1.2519, 0.196887], [1.5301, 4.3121, -0.196887], [4.3121, 4.0339, 0.196887], [0.278203, 0.0, 1.968887], [2.503797, 2.782, 1.968887], [1.2519, 1.5301, 4.13466], [4.0339, 1.2519, 3.740887], [1.5301, 4.3121, 4.13466], [4.3121, 4.0339, 3.740887], [-0.278203, 0.0, 5.90666], [3.060203, 2.782, 5.90666], [0.0, 0.0, 0.0], [2.782, 2.782, 0.0], [0.0, 0.0, 3.937773], [2.782, 2.782, 3.937773], [2.782, 0.0, 1.968887], [0.0, 2.782, 1.968887], [2.782, 0.0, 5.90666], [0.0, 2.782, 5.90666]]}, "structure_after_relaxing_A": {"symbols": ["O", "O", "O", "O", "O", "O", "O", "O", "O", "O", "O", "O", "In", "In", "In", "Al", "Y", "Y", "Y", "Y"], "cell": [[5.564, 0.0, 0.0], [0.0, 5.564, 0.0], [0.02539, 0.092245, 7.973386]], "positions": [[1.093014, 1.797139, 7.326302], [3.846584, 1.076879, 0.625167], [1.742806, 4.579366, 7.348219], [4.496377, 3.859106, 0.647084], [0.745841, 0.355982, 2.010287], [2.07944, 3.103187, 2.13811], [1.22061, 1.806864, 4.453674], [3.786444, 1.217355, 3.513626], [1.802947, 4.43889, 4.45976], [4.36878, 3.849381, 3.519712], [4.84355, -0.263737, 5.963099], [3.50995, 2.553058, 5.835276], [0.0, -0.0, 0.0], [2.782, 2.782, -0.0], [0.012695, 0.046123, 3.986693], [2.794695, 2.828123, 3.986693], [2.885452, -0.320164, 2.098835], [-0.099494, 2.500256, 2.088421], [2.703939, 0.412409, 5.874551], [0.124885, 3.155989, 5.884966]]}}, {"material": "PbTiO₃", "is_an_ordered_model_of_an_alloy": false, "strains_along_the_cell_vectors_in_the_plane_percent": [0.0, 0.0], "principal_strains_in_the_plane_percent": [-0.0, -0.0], "strain_along_the_growth_percent": -0.04, "mean_bonds_A": {"Ti–O": 1.969}, "mean_B_O_B_angles_degrees": {"in the plane": 175.1, "across the plane": 173.2}, "electronic_permittivity_r2scan": 7.59, "share_of_exact_exchange": 0.132, "orbitals_of_the_edges_r2scan": {"valence": {"O 2p": 0.735, "Pb 6s": 0.264}, "conduction": {"Ti 3d": 0.999}}, "gap_eV": {"r²SCAN": 1.869, "HSE06": 2.681, "dielectric-dependent hybrid": 2.5, "that hybrid with spin–orbit coupling": 2.467}, "structure_before_relaxing_A": {"symbols": ["O", "O", "O", "O", "O", "O", "O", "O", "O", "O", "O", "O", "Ti", "Ti", "Ti", "Ti", "Pb", "Pb", "Pb", "Pb"], "cell": [[5.564, 0.0, 0.0], [0.0, 5.564, 0.0], [0.0, 0.0, 7.869]], "positions": [[1.2519, 1.5301, -0.196717], [4.0339, 1.2519, 0.196717], [1.5301, 4.3121, -0.196717], [4.3121, 4.0339, 0.196717], [0.278211, 0.0, 1.96725], [2.503789, 2.782, 1.96725], [1.2519, 1.5301, 4.131217], [4.0339, 1.2519, 3.737783], [1.5301, 4.3121, 4.131217], [4.3121, 4.0339, 3.737783], [-0.278211, 0.0, 5.90175], [3.060211, 2.782, 5.90175], [0.0, 0.0, 0.0], [2.782, 2.782, 0.0], [0.0, 0.0, 3.9345], [2.782, 2.782, 3.9345], [2.782, 0.0, 1.96725], [0.0, 2.782, 1.96725], [2.782, 0.0, 5.90175], [0.0, 2.782, 5.90175]]}, "structure_after_relaxing_A": {"symbols": ["O", "O", "O", "O", "O", "O", "O", "O", "O", "O", "O", "O", "Ti", "Ti", "Ti", "Ti", "Pb", "Pb", "Pb", "Pb"], "cell": [[5.564, 0.0, 0.0], [0.0, 5.564, 0.0], [0.0, 0.0, 7.865504]], "positions": [[1.386644, 1.395378, 7.780727], [4.168644, 1.386622, 0.084777], [1.395356, 4.177378, 7.780727], [4.177356, 4.168622, 0.084777], [0.11745, 0.000307, 1.966376], [2.66455, 2.782307, 1.966376], [1.386644, 1.395378, 4.017528], [4.168644, 1.386622, 3.847975], [1.395356, 4.177378, 4.017528], [4.177356, 4.168622, 3.847975], [5.44655, -0.000307, 5.899128], [2.89945, 2.781693, 5.899128], [-0.0, 0.0, 0.0], [2.782, 2.782, 0.0], [-0.0, 0.0, 3.932752], [2.782, 2.782, 3.932752], [2.786169, -0.000458, 1.966376], [-0.004169, 2.781542, 1.966376], [2.777831, 0.000458, 5.899128], [0.004169, 2.782458, 5.899128]]}}], "superlattice": {"thicknesses_A": {"PbTiO₃": 21.6, "YAl₀.₂₅In₀.₇₅O₃": 25.9}, "atoms_held": [1, 3, 6, 8, 11, 14, 17, 20, 23, 26, 29, 31, 34, 36, 39, 42, 45, 48, 51, 53, 56, 59, 63, 66, 70, 73, 76, 79, 82, 85, 89, 92, 95, 98, 102, 105, 108, 111, 115, 118], "structure_before_relaxing_A": {"symbols": ["O", "O", "O", "O", "O", "O", "O", "O", "O", "O", "O", "O", "O", "O", "O", "O", "O", "O", "O", "O", "O", "O", "O", "O", "O", "O", "O", "O", "O", "O", "O", "O", "O", "Ti", "Ti", "Ti", "Ti", "Ti", "Ti", "Ti", "Ti", "Ti", "Ti", "Ti", "Pb", "Pb", "Pb", "Pb", "Pb", "Pb", "Pb", "Pb", "Pb", "Pb", "Pb", "O", "O", "O", "O", "O", "O", "O", "O", "O", "O", "O", "O", "O", "O", "O", "O", "O", "O", "O", "O", "O", "O", "O", "O", "O", "O", "O", "O", "O", "O", "O", "O", "O", "O", "O", "O", "O", "O", "O", "In", "In", "In", "In", "In", "In", "In", "In", "In", "In", "Al", "Al", "Al", "Y", "Y", "Y", "Y", "Y", "Y", "Y", "Y", "Y", "Y", "Y", "Y", "Y"], "cell": [[5.564, 0.0, 0.0], [0.0, 5.564, 0.0], [0.082518, 0.299796, 47.54364]], "positions": [[1.469161, 1.695174, 47.458864], [1.386644, 1.395378, 7.780727], [1.386644, 1.395378, 15.646231], [4.168644, 1.386622, 7.950281], [4.168644, 1.386622, 15.815785], [1.477874, 4.477174, 47.458864], [1.395356, 4.177378, 7.780727], [1.395356, 4.177378, 15.646231], [4.177356, 4.168622, 7.950281], [4.177356, 4.168622, 15.815785], [0.11745, 5.564307, 1.966376], [0.11745, 5.564307, 9.83188], [0.11745, 5.564307, 17.697384], [2.66455, 2.782307, 1.966376], [2.66455, 2.782307, 9.83188], [2.66455, 2.782307, 17.697384], [1.386644, 1.395378, 4.017528], [1.386644, 1.395378, 11.883032], [1.386644, 1.395378, 19.748536], [4.168644, 1.386622, 3.847975], [4.168644, 1.386622, 11.713479], [4.168644, 1.386622, 19.578983], [1.395356, 4.177378, 4.017528], [1.395356, 4.177378, 11.883032], [1.395356, 4.177378, 19.748536], [4.177356, 4.168622, 3.847975], [4.177356, 4.168622, 11.713479], [4.177356, 4.168622, 19.578983], [5.44655, 5.563693, 5.899128], [5.44655, 5.563693, 13.764632], [2.89945, 2.781693, 5.899128], [2.89945, 2.781693, 13.764632], [2.89945, 2.781693, 21.630136], [0.0, 0.0, 0.0], [5.564, 5.564, 7.865504], [5.564, 5.564, 15.731008], [2.782, 2.782, 7.865504], [2.782, 2.782, 15.731008], [5.564, 5.564, 3.932752], [5.564, 5.564, 11.798256], [5.564, 5.564, 19.66376], [2.782, 2.782, 3.932752], [2.782, 2.782, 11.798256], [2.782, 2.782, 19.66376], [2.786169, 5.563542, 1.966376], [2.786169, 5.563542, 9.83188], [2.786169, 5.563542, 17.697384], [5.559831, 2.781542, 1.966376], [5.559831, 2.781542, 9.83188], [5.559831, 2.781542, 17.697384], [2.777831, 5.564458, 5.899128], [2.777831, 5.564458, 13.764632], [5.568169, 2.782458, 5.899128], [5.568169, 2.782458, 13.764632], [5.568169, 2.782458, 21.630136], [1.073971, 1.727955, 22.976398], [1.099361, 1.8202, 30.949784], [1.124751, 1.912445, 38.92317], [3.852931, 1.09994, 24.248649], [3.878321, 1.192185, 32.222035], [3.903711, 1.28443, 40.195421], [3.846584, 1.076879, 0.625167], [1.723763, 4.510182, 22.998315], [1.749153, 4.602427, 30.971701], [1.774543, 4.694672, 38.945087], [4.502724, 3.882167, 24.270566], [4.528114, 3.974412, 32.243952], [4.553504, 4.066657, 40.217338], [4.496377, 3.859106, 0.647084], [0.752188, 0.379043, 25.633769], [0.777578, 0.471288, 33.607155], [0.802968, 0.563533, 41.580541], [2.085787, 3.126248, 25.761592], [2.111177, 3.218493, 33.734978], [2.136567, 3.310738, 41.708364], [1.226957, 1.829925, 28.077156], [1.252347, 1.92217, 36.050542], [1.277737, 2.014415, 44.023928], [3.792791, 1.240416, 27.137108], [3.818181, 1.332661, 35.110494], [3.843571, 1.424906, 43.08388], [1.809294, 4.461951, 28.083242], [1.834684, 4.554196, 36.056628], [1.860074, 4.646441, 44.030014], [4.375127, 3.872442, 27.143194], [4.400517, 3.964687, 35.11658], [4.425907, 4.056932, 43.089966], [4.824507, 5.231079, 21.613195], [4.849897, 5.323324, 29.586581], [4.875287, 5.415569, 37.559967], [4.900677, 5.507814, 45.533353], [3.516297, 2.576119, 29.458758], [3.541687, 2.668364, 37.432144], [3.567077, 2.760609, 45.40553], [5.570347, 5.587061, 23.623482], [5.595737, 5.679306, 31.596868], [5.621127, 5.771551, 39.570254], [2.788347, 2.805061, 23.623482], [2.813737, 2.897306, 31.596868], [2.839127, 2.989551, 39.570254], [2.782, 2.782, -0.0], [5.583042, 5.633184, 27.610175], [5.608432, 5.725429, 35.583561], [5.633822, 5.817674, 43.556947], [2.801042, 2.851184, 27.610175], [2.826432, 2.943429, 35.583561], [2.851822, 3.035674, 43.556947], [2.891799, 5.266897, 25.722317], [2.917189, 5.359142, 33.695703], [2.942579, 5.451387, 41.669089], [5.470853, 2.523317, 25.711903], [5.496243, 2.615562, 33.685289], [5.521633, 2.707807, 41.658675], [2.684896, 0.343225, 21.524647], [2.710286, 0.43547, 29.498033], [2.735676, 0.527715, 37.471419], [2.761066, 0.61996, 45.444805], [0.131232, 3.17905, 29.508448], [0.156622, 3.271295, 37.481834], [0.182012, 3.36354, 45.45522]]}, "structure_after_relaxing_A": {"symbols": ["O", "O", "O", "O", "O", "O", "O", "O", "O", "O", "O", "O", "O", "O", "O", "O", "O", "O", "O", "O", "O", "O", "O", "O", "O", "O", "O", "O", "O", "O", "O", "O", "O", "Ti", "Ti", "Ti", "Ti", "Ti", "Ti", "Ti", "Ti", "Ti", "Ti", "Ti", "Pb", "Pb", "Pb", "Pb", "Pb", "Pb", "Pb", "Pb", "Pb", "Pb", "Pb", "O", "O", "O", "O", "O", "O", "O", "O", "O", "O", "O", "O", "O", "O", "O", "O", "O", "O", "O", "O", "O", "O", "O", "O", "O", "O", "O", "O", "O", "O", "O", "O", "O", "O", "O", "O", "O", "O", "O", "In", "In", "In", "In", "In", "In", "In", "In", "In", "In", "Al", "Al", "Al", "Y", "Y", "Y", "Y", "Y", "Y", "Y", "Y", "Y", "Y", "Y", "Y", "Y"], "cell": [[5.564, 0.0, 0.0], [0.0, 5.564, 0.0], [0.082518, 0.299796, 47.54364]], "positions": [[1.135204, 1.843841, 46.950799], [1.386644, 1.395378, 7.780727], [1.417013, 1.320576, 15.615249], [4.168644, 1.386622, 7.950281], [4.180195, 1.363137, 15.828987], [1.643987, 4.78449, 46.917828], [1.395356, 4.177378, 7.780727], [1.353538, 4.099531, 15.608055], [4.177356, 4.168622, 7.950281], [4.161719, 4.138989, 15.824121], [0.189119, 5.516276, 1.88052], [0.11745, 5.564307, 9.83188], [0.189949, 5.486839, 17.693792], [2.589089, 2.623759, 1.997695], [2.66455, 2.782307, 9.83188], [2.573996, 2.731323, 17.696019], [1.395453, 1.30115, 4.060574], [1.386644, 1.395378, 11.883032], [1.256664, 1.467657, 19.923435], [4.146992, 1.281769, 3.835726], [4.168644, 1.386622, 11.713479], [4.001735, 1.221958, 19.426604], [1.374842, 4.100234, 4.026448], [1.395356, 4.177378, 11.883032], [1.63048, 4.380182, 20.004], [4.198573, 4.075607, 3.814935], [4.177356, 4.168622, 11.713479], [4.331426, 4.031129, 19.44584], [5.431212, 5.482991, 5.891446], [5.44655, 5.563693, 13.764632], [2.911175, 2.709136, 5.898895], [2.89945, 2.781693, 13.764632], [3.208098, 2.581341, 21.489997], [-0.082282, 0.025453, -0.117135], [5.564, 5.564, 7.865504], [5.554174, 5.65743, 15.734023], [2.782, 2.782, 7.865504], [2.763646, 2.876656, 15.730733], [5.572454, 5.655636, 3.920645], [5.564, 5.564, 11.798256], [5.458979, 5.710634, 19.697952], [2.768198, 2.880821, 3.921664], [2.782, 2.782, 11.798256], [2.848222, 2.964472, 19.689039], [2.766755, 5.734646, 2.003461], [2.786169, 5.563542, 9.83188], [2.723463, 5.747207, 17.638391], [5.550179, 2.921193, 2.007696], [5.559831, 2.781542, 9.83188], [5.559607, 2.958675, 17.620366], [2.78591, 5.710925, 5.912391], [2.777831, 5.564458, 13.764632], [5.553519, 2.926927, 5.914962], [5.568169, 2.782458, 13.764632], [5.670641, 2.949505, 21.61799], [1.300467, 1.585738, 23.037435], [1.099361, 1.8202, 30.949784], [1.134584, 1.914954, 38.912221], [4.034772, 1.156396, 24.311814], [3.878321, 1.192185, 32.222035], [3.91796, 1.308936, 40.202318], [3.856373, 0.947128, 0.023319], [1.968733, 4.601868, 23.18728], [1.749153, 4.602427, 30.971701], [1.771071, 4.696304, 38.940036], [4.590361, 3.889286, 24.313718], [4.528114, 3.974412, 32.243952], [4.545372, 4.090495, 40.22821], [4.657381, 3.81675, 0.050531], [0.815902, 0.371936, 25.685481], [0.777578, 0.471288, 33.607155], [0.826609, 0.595369, 41.560112], [2.133706, 3.122347, 25.805074], [2.111177, 3.218493, 33.734978], [2.131724, 3.331428, 41.71285], [1.232184, 1.837198, 28.087303], [1.252347, 1.92217, 36.050542], [1.265721, 2.04037, 44.041557], [3.813502, 1.234781, 27.161753], [3.818181, 1.332661, 35.110494], [3.852609, 1.446099, 43.083055], [1.823039, 4.453765, 28.113994], [1.834684, 4.554196, 36.056628], [1.872206, 4.680356, 44.028273], [4.396466, 3.871283, 27.172687], [4.400517, 3.964687, 35.11658], [4.434138, 4.090064, 43.097506], [4.971161, 5.583214, 21.550632], [4.852961, 5.321936, 29.599425], [4.875287, 5.415569, 37.559967], [5.00397, 5.605127, 45.514172], [3.523621, 2.57562, 29.471823], [3.541687, 2.668364, 37.432144], [3.491455, 2.830617, 45.33125], [5.677328, 5.540302, 23.663452], [5.595737, 5.679306, 31.596868], [5.625798, 5.783599, 39.566454], [2.845989, 2.791385, 23.74327], [2.813737, 2.897306, 31.596868], [2.837475, 2.999834, 39.57189], [2.798115, 2.855663, -0.143885], [5.608008, 5.621874, 27.635383], [5.608432, 5.725429, 35.583561], [5.671921, 5.837008, 43.525001], [2.821875, 2.857826, 27.639721], [2.826432, 2.943429, 35.583561], [2.819314, 3.061539, 43.542272], [2.945381, 5.278332, 25.705374], [2.917189, 5.359142, 33.695703], [2.961531, 5.471365, 41.673889], [5.510221, 2.501027, 25.784161], [5.496243, 2.615562, 33.685289], [5.50747, 2.727645, 41.668419], [2.687043, 0.337951, 21.533793], [2.721323, 0.434559, 29.507616], [2.735676, 0.527715, 37.471419], [2.788472, 0.640805, 45.461207], [0.138639, 3.181409, 29.522546], [0.156622, 3.271295, 37.481834], [0.129851, 3.384835, 45.495006]]}}, "run_times": ["r²SCAN relaxation of a strained layer in the DFT code, 4 runs (20 atoms): 33 to 263 s each on 16 vCPUs (AMD EPYC, Intel Xeon).", "r²SCAN bands and permittivity of a strained layer in the DFT code, 2 runs (20 atoms): 102 to 113 s each on 16 vCPUs (Intel Xeon).", "r²SCAN, HSE06, dielectric-dependent hybrid and spin–orbit levels of a strained layer in the DFT code, 2 runs (20 atoms): 115 to 151 s each on 16 vCPUs (AMD EPYC, Intel Xeon).", "r²SCAN relaxation of the superlattice (120 atoms): 269 s on 16 vCPUs (Intel Xeon)."]}